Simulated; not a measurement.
{"film": "amorphous SiO₂ of low density", "gas": "CO₂", "method": "Plane-wave PAW DFT in VASP 6.6.1, at Γ, in fixed periodic cells with one neutral molecule or atom of the gas. The learned potential PET-MAD-S 1.6, with D3, proposed the sites and paths, and chose the optimiser's steps. Any structure here was then relaxed on r²SCAN+rVV10's own forces, with a cutoff of 400 eV and VASP's standard PAW datasets for most non-metals. Those settings also gave the vibrations, and leave multiple bonds such as N₂'s about 1% too long. Energies are single points at those structures, with more accurate datasets and a cutoff of 600 eV, in r²SCAN+rVV10, rev-vdW-DF2, PBE0-D3(BJ) and r²SCAN. The last lacks long-range dispersion, and any of them may prefer another site or path than the first's. Spin is assumed to be absent. Energies have no zero-point or thermal term, unless they say so.", "cells": "The film is modelled by 5 periodic cells, with no surface, which were chosen from 12 for a low energy and a wide gap. Each was built from chosen groups, with no dangling bond, by Wooten, Winer and Weaire's bond switching on our own rough springs, at a chosen 1.8 g/cm³, so its chemistry is assumed, and a deposited film has more defects. The learned potential PET-MAD-S 1.6 then relaxed each, with or without a brief anneal, and kept whichever of 60 or more local disturbances lowered it, and r²SCAN+rVV10 relaxed it to zero stress. This case tried 5 of them, with their atoms relaxed again in VASP.", "check_against_measurements": "This case has no verdict of its own. r²SCAN+rVV10's medians, with zero-point energy, were compared with measurements by marks that were set beforehand. Plain, melt-quenched amorphous SiO₂ passes, against silica glass. For He, Ne, H₂, O₂, Ar and N₂ the barriers to diffusion are off by 0.11 eV (14%) on average, and the permeabilities, at 200 to 1,000 °C, by a factor of 5. With Kr too, the permeabilities' activation energies are off by 0.16 eV (19%). Ar's barriers are too high, and O₂'s and N₂'s too low. SiO₂ of ordinary density that was built by bond switching is too open: its permeabilities are about 30 times too high, and their activation energies just miss their mark of 25%. A looser set of four barriers to diffusion, whose real films may differ from these cells, is off by 44%, and misses its mark of 35%. He's in amorphous ZrSiO₄ is within 1%, and water's is too low by under 10% in SiO₂ and by about a quarter in porous SiCOH, but H₂'s in hydrogenated carbon is six times too high. Against membranes that probably have pores or defects, with no mark, the activation energies of He and H₂ in SiC:H are six to eight times too high, and in the most methylated SiCOH, He's is about 20% too high and CO₂'s a third of the measured one. So a deposited film may pass a gas far more easily than these cells do.", "known_errors": "These are of the barrier to permeation in r²SCAN+rVV10, with percentages of the values' mean size. A case's cells scatter by 0.42 eV (37%) on average, as a standard deviation, so a median of five is itself rough. In cells of 22 films, nearly all of light elements, eight k-points or single points in a second code (our DFT code) each moved it by under 0.01 eV (under 1%) on average. Relaxing at the final settings moved it by 0.02 eV (1%), mostly through one cell that fell by a fifth. In the learned potential, eight copies of the cell with one molecule lowered it by 0.04 eV (3%) on average, and by up to 0.12 eV, in the 20 that converged. A harder search from another seed gave the same value, to 0.03 eV, in 24 of 28 cells, a lower one in two, a higher one in one, and no path in one. ", "film_alone": {"atoms_in_a_cell": {"Si": 36, "O": 72}, "density_g_per_cm3": 1.95, "median_gap_at_Γ_eV": {"r²SCAN+rVV10": 6.31, "rev-vdW-DF2": 5.48, "PBE0-D3(BJ)": 8.24, "r²SCAN": 6.42}}, "definitions": "A cell's path is the lowest that was found on which the gas can go on without end, in any one direction, through the periodic film. A window is a narrow place between two voids, and a top is a maximum of the energy along a path. The barrier to permeation is the highest top's energy minus the free gas's, and is negative where the whole path lies below that. The barrier to diffusion is that top's energy minus the cell's lowest site's, for a gas that has come to equilibrium among the sites. The gas has to stay whole, with no new covalent bond, though it may bind to a metal's ion, and H₂O, NH₃, HF and H₂ to any cation. Nothing here includes pinholes, cracks, grain boundaries, pores wider than a cell or transport after a reaction, any of which can carry far more in a real film. The potential searched the windows, dropping any hop in which the gas reacts, and it alone shows that a path joins up. DFT converged those of its tops that could be the highest, and their rivals, and then relaxed to both sides of the highest. A ring is a loop of the film's bonds at that top. The gas is followed in straight lines from the top to the minima on both sides, and may cross the smallest ring well before or after the top, which counts only if that ring is still whole. A larger ring is also named if one was found around the gas at the top. A top's lowest vibration is taken for the one along the path, and is left out. The gas's vibrations are harmonic, with the film held. One whose force constant is negative or under 0.05 eV/Å² is listed as soft, and is raised to that wherever it's used. The film's strain energy is that of its atoms as they stand, with the gas taken away, minus the relaxed film's. Two of the film's atoms count as bonded up to 0.33 Å beyond their covalent radii's sum, but not a metal to a metal, Si or Ge, nor two cations that only share an edge. A bond is listed as broken or made only if their distance also changes by more than 0.5 Å.", "cells_with_a_value": 5, "doubts": ["Some of these results are doubtful; see the notes after them."], "median_barrier_to_permeation_eV": {"r²SCAN+rVV10": -0.28, "rev-vdW-DF2": -0.16, "PBE0-D3(BJ)": -0.21, "r²SCAN": -0.01}, "methods_with_dispersion_agree_on_that": {"on_the_sign": true, "spread_eV": 0.12, "as_a_percent_of_r²SCAN+rVV10's": 43}, "median_barrier_to_diffusion_eV": {"r²SCAN+rVV10": 0.18, "rev-vdW-DF2": 0.22, "PBE0-D3(BJ)": 0.21, "r²SCAN": 0.22}, "r²SCAN+rVV10's_medians_with_the_gas's_zero-point_energy_eV": {"permeation": -0.25, "diffusion": 0.19}, "rough_permeability": {"about": "By transition-state theory at each cell's highest top alone: (kT/h) × (q_top/q_gas) × exp(−E/kT) × L²/(3V) ÷ RT. E is the barrier to permeation with no zero-point energy, L the path's repeat and V the cell's volume. q_top is the partition function of the gas's vibrations there, less the lowest, and q_gas the free ideal gas's in a unit volume, both from the bottoms of their wells. Every method takes r²SCAN+rVV10's vibrations. For a dilute gas, the flux through a film is this times the difference in pressure, divided by the thickness. It leaves out other paths and tops, tunnelling, the film's own motion and any change in the film on heating. It's therefore uncertain by a power of ten at best, and by many where the barrier is high, the film is cold or the cells differ. At 25 °C the median cell's lowest site would be half full at about 1e4 Pa, above which the gas isn't dilute and this may not hold.", "median_log10_of_mol_per_m_s_Pa": {"25 °C": {"r²SCAN+rVV10": -11.0, "rev-vdW-DF2": -13.0, "PBE0-D3(BJ)": -12.2, "r²SCAN": -15.6}, "200 °C": {"r²SCAN+rVV10": -12.5, "rev-vdW-DF2": -13.7, "PBE0-D3(BJ)": -13.2, "r²SCAN": -15.4}, "400 °C": {"r²SCAN+rVV10": -13.1, "rev-vdW-DF2": -14.0, "PBE0-D3(BJ)": -13.6, "r²SCAN": -15.2}, "900 °C": {"r²SCAN+rVV10": -13.7, "rev-vdW-DF2": -14.2, "PBE0-D3(BJ)": -13.9, "r²SCAN": -14.8}}, "r²SCAN+rVV10's_in_each_cell": {"25 °C": [-9.9, -9.7, -11.0, -22.3, -11.4], "200 °C": [-11.5, -11.4, -12.5, -19.8, -12.8], "400 °C": [-12.2, -12.2, -13.1, -18.4, -13.4], "900 °C": [-12.8, -12.8, -13.7, -16.9, -13.9]}}, "by_cell": {"cell 1": {"search": "The potential tried 69 windows and relaxed 60 hops among 50 sites, in 22,056 force calls. The path repeats after 12.0 Å. DFT was run at 10 of its 12 tops, and at 6 of rival paths.", "highest_top": {"energy_above_the_free_gas_eV": {"r²SCAN+rVV10": -0.3, "rev-vdW-DF2": -0.24, "PBE0-D3(BJ)": -0.29, "r²SCAN": -0.11}, "r²SCAN+rVV10": {"it_is": "the highest of a few structures that were relaxed across the path, as no saddle converged near the proposed one", "zero-point_energy_above_the_free_gas's_eV": 0.01, "gas's_wavenumbers_per_cm": [40, 60, 70, 80, 640, 650, 1350, 2410], "gas's_bonds_Å": [1.168, 1.169], "nearest_contacts_Å": "C···O 3.00, C···O 3.04, C···O 3.10, O···O 3.17, O···O 3.35, O···O 3.51", "gas's_Bader_charge": -0.01, "from_its_centre_to_the_untouched_film's_nearest_atom_Å": 3.01, "film's_largest_move_Å": "O 0.03", "film's_strain_energy_eV": 0.0, "film's_bonds_changed": "none", "gas's_atoms_from_its_centre_Å": "C 0.00 0.00 0.00; O 0.86 0.40 0.68; O -0.86 -0.40 -0.68", "film's_atoms_within_4_Å_of_that_centre": "O -1.74 -0.31 2.43; O -0.74 2.76 -1.05; O -1.77 2.17 1.33; Si -2.39 1.19 2.48; Si -1.71 3.28 0.15"}}, "barrier_to_diffusion_eV": {"r²SCAN+rVV10": 0.18, "rev-vdW-DF2": 0.17, "PBE0-D3(BJ)": 0.16, "r²SCAN": 0.1}}, "cell 2": {"search": "The potential tried 72 windows and relaxed 55 hops among 62 sites, in 21,002 force calls. The path repeats after 12.5 Å. DFT was run at 12 of its 12 tops, and at 3 of rival paths. It found a dip beside the highest, and so searched on beyond that.", "highest_top": {"energy_above_the_free_gas_eV": {"r²SCAN+rVV10": -0.32, "rev-vdW-DF2": -0.24, "PBE0-D3(BJ)": -0.29, "r²SCAN": -0.08}, "r²SCAN+rVV10": {"it_is": "the highest of a few structures that were relaxed across the path, as no saddle converged near the proposed one", "zero-point_energy_above_the_free_gas's_eV": 0.02, "gas's_wavenumbers_per_cm": [50, 60, 80, 100, 640, 640, 1350, 2410], "gas's_bonds_Å": [1.168, 1.169], "nearest_contacts_Å": "O···O 2.93, C···O 2.99, O···O 3.10, C···O 3.15, O···O 3.24, O···O 3.28", "gas's_Bader_charge": -0.02, "from_its_centre_to_the_untouched_film's_nearest_atom_Å": 2.91, "film's_largest_move_Å": "O 0.43", "film's_strain_energy_eV": 0.01, "film's_bonds_changed": "none", "gas's_atoms_from_its_centre_Å": "C 0.00 0.01 0.00; O 0.22 0.65 -0.95; O -0.22 -0.66 0.94", "film's_atoms_within_4_Å_of_that_centre": "O -2.47 1.67 0.27; O 2.27 1.64 1.44; O -0.91 -1.95 -2.50; O 1.73 -2.15 -1.91; O 2.84 1.96 -1.06; Si 0.34 -2.93 -2.18; O -3.49 -0.82 0.86; Si 3.41 1.39 0.32; O 3.70 -0.18 0.30; O -1.39 3.24 -1.49; Si -3.71 0.78 0.84"}}, "barrier_to_diffusion_eV": {"r²SCAN+rVV10": 0.12, "rev-vdW-DF2": 0.13, "PBE0-D3(BJ)": 0.1, "r²SCAN": 0.11}, "the_step_across_that_top_in_r²SCAN+rVV10": {"gas's_move_Å": 1.6, "film's_largest_move_Å": 0.5, "smallest_ring_found_that_the_gas_passes_through": "Si₁₂O₁₂", "top_above_the_minima_on_its_two_sides,_at_the_relaxations'_settings_eV": [0.01, 0.09]}}, "cell 3": {"search": "The potential tried 71 windows and relaxed 47 hops among 49 sites, in 18,212 force calls. The path repeats after 12.1 Å. DFT was run at 6 of its 6 tops, and at 8 of rival paths.", "highest_top": {"energy_above_the_free_gas_eV": {"r²SCAN+rVV10": -0.28, "rev-vdW-DF2": -0.16, "PBE0-D3(BJ)": -0.21, "r²SCAN": -0.01}, "r²SCAN+rVV10": {"it_is": "a converged saddle", "zero-point_energy_above_the_free_gas's_eV": 0.03, "gas's_wavenumbers_per_cm": [70, 80, 90, 200, 640, 640, 1350, 2410], "gas's_bonds_Å": [1.167, 1.17], "nearest_contacts_Å": "O···O 2.72, O···O 2.76, O···O 2.88, O···O 2.98, O···O 3.13, O···Si 3.13", "gas's_Bader_charge": -0.02, "from_its_centre_to_the_untouched_film's_nearest_atom_Å": 2.81, "film's_largest_move_Å": "O 0.11", "film's_strain_energy_eV": 0.03, "film's_bonds_changed": "none", "gas's_atoms_from_its_centre_Å": "C 0.00 0.00 0.00; O -1.11 0.02 -0.38; O 1.11 -0.02 0.38", "film's_atoms_within_4_Å_of_that_centre": "O -0.23 2.31 -1.64; O -1.27 -2.67 0.00; O 0.82 2.97 1.32; O 1.78 1.04 -2.64; O -1.99 2.80 0.21; O -2.48 -1.48 2.04; O 1.25 -3.24 -0.71; Si 1.27 2.52 -2.19; O -3.31 0.85 1.27; Si -2.68 -2.44 0.75; Si -1.26 3.40 -1.06; Si -0.30 -3.68 -0.83; O 2.21 3.00 -0.96; O 3.82 -0.04 -1.18"}}, "barrier_to_diffusion_eV": {"r²SCAN+rVV10": 0.19, "rev-vdW-DF2": 0.22, "PBE0-D3(BJ)": 0.21, "r²SCAN": 0.22}, "the_step_across_that_top_in_r²SCAN+rVV10": {"gas's_move_Å": 2.4, "film's_largest_move_Å": 0.1, "smallest_ring_found_that_the_gas_passes_through": "Si₉O₉", "top_above_the_minima_on_its_two_sides,_at_the_relaxations'_settings_eV": [0.1, 0.08]}}, "cell 4": {"search": "The potential tried 72 windows and relaxed 86 hops among 59 sites, in 45,365 force calls. The path repeats after 12.5 Å. DFT was run at 2 of its 7 tops, and at 4 of rival paths.", "highest_top": {"energy_above_the_free_gas_eV": {"r²SCAN+rVV10": 0.35, "rev-vdW-DF2": 0.55, "PBE0-D3(BJ)": 0.46, "r²SCAN": 0.65}, "r²SCAN+rVV10": {"it_is": "a converged saddle", "zero-point_energy_above_the_free_gas's_eV": 0.04, "gas's_wavenumbers_per_cm": [80, 100, 170, 270, 630, 640, 1350, 2410], "gas's_bonds_Å": [1.167, 1.17], "nearest_contacts_Å": "C···O 2.56, O···O 2.60, C···O 2.67, C···O 2.71, O···Si 3.02, O···O 3.05", "gas's_Bader_charge": -0.02, "from_its_centre_to_the_untouched_film's_nearest_atom_Å": 2.34, "film's_largest_move_Å": "O 0.49", "film's_strain_energy_eV": 0.33, "film's_bonds_changed": "none", "gas's_atoms_from_its_centre_Å": "C 0.00 0.00 0.01; O 1.04 0.21 -0.49; O -1.04 -0.21 0.48", "film's_atoms_within_4_Å_of_that_centre": "O 0.49 0.39 2.49; O -0.21 2.49 0.93; O 0.34 -2.51 -0.97; O -1.89 -1.22 -1.76; Si -0.12 1.90 2.44; Si -0.64 -2.17 -2.19; O -1.04 0.91 -3.05; Si -2.35 0.17 -2.41; O 0.29 -1.33 -3.21; O -3.06 1.21 -1.40; O 1.54 3.20 -0.86; Si 0.22 3.66 -0.10; Si 1.76 -0.27 3.26; O 2.46 -1.43 2.39; Si 0.20 0.18 -3.80; O -1.65 1.86 2.95; Si 0.92 -3.85 -0.30"}}, "barrier_to_diffusion_eV": {"r²SCAN+rVV10": 0.78, "rev-vdW-DF2": 0.91, "PBE0-D3(BJ)": 0.83, "r²SCAN": 0.82}, "the_step_across_that_top_in_r²SCAN+rVV10": {"gas's_move_Å": 3.9, "film's_largest_move_Å": 0.4, "smallest_ring_found_that_the_gas_passes_through": "Si₉O₉", "top_above_the_minima_on_its_two_sides,_at_the_relaxations'_settings_eV": [0.74, 0.1]}}, "cell 5": {"search": "The potential tried 71 windows and relaxed 33 hops among 54 sites, in 15,742 force calls. The path repeats after 12.3 Å. DFT was run at 6 of its 9 tops, and at 0 of rival paths.", "highest_top": {"energy_above_the_free_gas_eV": {"r²SCAN+rVV10": -0.27, "rev-vdW-DF2": -0.14, "PBE0-D3(BJ)": -0.16, "r²SCAN": 0.02}, "r²SCAN+rVV10": {"it_is": "a converged saddle", "zero-point_energy_above_the_free_gas's_eV": 0.03, "gas's_wavenumbers_per_cm": [90, 90, 130, 140, 630, 640, 1350, 2410], "gas's_bonds_Å": [1.166, 1.171], "nearest_contacts_Å": "C···O 2.89, O···O 2.90, C···O 2.93, O···O 2.96, O···O 3.04, O···O 3.08", "gas's_Bader_charge": -0.03, "from_its_centre_to_the_untouched_film's_nearest_atom_Å": 2.83, "film's_largest_move_Å": "O 0.14", "film's_strain_energy_eV": 0.03, "film's_bonds_changed": "none", "gas's_atoms_from_its_centre_Å": "C 0.01 0.00 0.01; O -0.94 0.57 0.39; O 0.94 -0.58 -0.40", "film's_atoms_within_4_Å_of_that_centre": "O -0.21 -2.40 1.60; O -1.69 -1.23 -2.05; O 2.49 1.93 0.34; O -0.69 -0.31 3.15; O 0.48 3.06 -0.96; Si -1.28 -1.71 2.61; O 2.15 1.42 -2.22; Si -1.22 -0.22 -3.20; Si 2.03 2.56 -1.09; O 0.40 -0.28 -3.42; O -1.54 1.33 -2.81; O -1.77 -3.14 -0.31; O -2.71 -1.54 1.89; Si -2.68 -2.24 -1.28; O 0.84 3.10 1.90; Si -0.56 -3.64 0.60; Si 1.44 0.96 -3.60"}}, "barrier_to_diffusion_eV": {"r²SCAN+rVV10": 0.18, "rev-vdW-DF2": 0.22, "PBE0-D3(BJ)": 0.24, "r²SCAN": 0.22}, "the_step_across_that_top_in_r²SCAN+rVV10": {"gas's_move_Å": 2.7, "film's_largest_move_Å": 0.1, "smallest_ring_found_that_the_gas_passes_through": "Si₉O₉", "top_above_the_minima_on_its_two_sides,_at_the_relaxations'_settings_eV": [0.18, 0.11]}}}, "notes_on_the_results": {"doubts": ["The relaxations from the two sides of cell 1's highest top ended in about the same place, so DFT hasn't shown what it joins.", "The search in cell 1 stopped at its limit, so a lower path is more likely to have been missed there.", "In cell 2, r²SCAN+rVV10 confirmed no saddle at 1 of the path's tops, and slid well aside and below the proposal there, so the value may be too low."]}, "run_times": ["r²SCAN+rVV10 relaxation and vibrations of the free gas, in VASP (3 atoms): 608 s on 16 vCPUs (Intel Xeon).", "single points in r²SCAN+rVV10, then rev-vdW-DF2, then r²SCAN, then PBE0-D3(BJ), in VASP, 16 runs (3 to 111 atoms): 222 to 2,190 s each on 16 vCPUs (AMD EPYC, Intel Xeon).", "r²SCAN+rVV10 relaxation of the film alone, in VASP, 7 runs (108 atoms): 182 to 556 s each on 16 vCPUs (AMD EPYC, Intel Xeon).", "the search for sites and paths with the learned potential PET-MAD-S 1.6, 5 runs (111 atoms): 2,494 to 9,355 s each on 16 vCPUs (AMD EPYC).", "r²SCAN+rVV10 relaxation of the gas at a site, in VASP, 20 runs (111 atoms): 187 to 809 s each on 16 vCPUs (AMD EPYC, Intel Xeon).", "r²SCAN+rVV10 search for the saddle at a top, in VASP, 59 runs (111 atoms): 432 to 4,919 s each on 16 vCPUs (AMD EPYC, Intel Xeon).", "r²SCAN+rVV10 relaxations from both sides of the highest top, in VASP, 6 runs (111 atoms): 1,007 to 1,692 s each on 16 vCPUs (AMD EPYC, Intel Xeon).", "single points in r²SCAN+rVV10, in VASP, 10 runs (108 atoms): 264 to 521 s each on 16 vCPUs (AMD EPYC, Intel Xeon).", "r²SCAN+rVV10 vibrations of the gas in the held film, in VASP, 10 runs (111 atoms): 915 to 1,579 s each on 16 vCPUs (AMD EPYC, Intel Xeon)."]}